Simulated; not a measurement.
{"step": "Cu(iPr-amd)* → Cu(CH3CH(CH2)NC(CH3)NCH(CH3)CH3)* + H*", "covered_by": "H*, 30 in the cell, or 16.4 a nm²", "abbreviations": {"iPr-amd": "N,N'-diisopropylacetamidinate, C8H17N2"}, "face": "θ-CuAl₂(001)", "about": "Part of a network of reactions for the thermal atomic layer deposition of CuAl2 on itself. The slab was cut from the crystal at rev-vdW-DF2's lattice (a = 6.044, c = 4.870 Å), and is 7.1 Å thick, with its lowest 55% of atoms held and Al outermost. In rev-vdW-DF2 it had the lowest surface energy of 29 endings of 9 low-index faces that aren't polar, each in its smallest cell, at chemical potentials midway between those of the film's equilibria with its two neighbouring solids. In rev-vdW-DF2's tests of this slab with Cl, CO and an adatom, a finer k-mesh than the energies' moved an energy of adsorption by up to 0.07 eV (5.8%), a wider cell (where the site was the same) by 0.02 eV (1.8%), and more held layers by 0.10 eV (8.0%), where the percentages are of those energies' mean size. The film is taken to be this form of the crystal, though it may grow in another, or be amorphous.", "method": "Plane-wave PAW DFT in our DFT code. rev-vdW-DF2 made the structures and vibrations, from starts that learned potentials proposed, and r²SCAN+rVV10, optB88-vdW and RPBE are single points on those structures. optB88-vdW is close kin to rev-vdW-DF2, so their agreement shows little. RPBE has no dispersion, so it binds large fragments too weakly, to the slab and to each other. A star marks what is adsorbed. Energies are electronic, with no zero-point energy unless they say so. PET-MAD ran with D3 dispersion. The slab is Al80Cu30, with its lowest 60 atoms held, in a cell of 1.83 nm² by 25 Å, with a dipole correction. Its k-mesh is 2×2 shifted for structures and 3×3 for energies, which are extrapolated from a Gaussian smearing of 0.2 eV. Each energy had a search for lower electronic states. rev-vdW-DF2's also tested for a magnet, and the other methods have spin only where it found one. In a bond or a structure the slab's atoms are marked (s) and the layer's (l), and z is from the slab's highest atom under the layer alone. Atoms count as bonded within 1.22 times the sum of their covalent radii plus 0.1 Å, and hollows of different stacking aren't told apart. Wavenumbers are with the slab held still, so by the reduced mass the stretch of a bond to one of its atoms is too low, by up to about half where that atom is much the lighter. The layer is held still too, so the stretch of a heavy atom's bond to one of its light atoms can be several times too low. The layer's copies are spectators, and whatever the equation names is added to them. Every structure has that same count, which stay whole on the slab but are arranged anew, and its energy is taken against the layer alone, as its own search arranged it, which needn't be the lowest way. What is added can squeeze the spectators into the rest of a small cell, which can cost more than on a wide face at this coverage. Only a metal atom that is added, bare or in a complex, may bond to spectators, and not if one of its ligands is their like. Any other bond to one counts as another species, and so as another step. Whether such a layer would form, or last at a process's temperature, isn't tested here. Each reactant and product is at its lowest found, in a cell of its own with the whole layer. But Cu(iPr-amd)* was sought by landing the free molecule, so a lower form may lie behind a barrier. A path may pass through such a form, and the values still count from the given one.", "the_layer_alone_in_rev-vdW-DF2": {"copies_by_their_bonds": {"H to 1 Al": 14, "H to 2 Al": 14, "H to 1 Al and 1 Cu": 2}, "copies_under_a_slab_atom": 4, "it_rebuilds_the_face": "It moves atoms of the slab by up to about 1.4 Å."}, "search": "The learned potential PET-MAD began 18 scans and 40 guesses with the bonds half made, tried tops in 112 further arrangements of the spectators, and refined the lowest. A further search put DFT's top on the clean face among the spectators. DFT tried only the lowest few paths, and a lower one may exist. Moves between sites, of the spectators too, are taken to be faster than the step.", "known_errors": ["Against 15 barriers of small molecules on Ru, Rh, Ir and NiAl, derived from measurements (three are those of functionals that match molecular beams, one of them RPBE), the mean absolute error was 0.41 eV (46% of the mean size) in rev-vdW-DF2, 0.50 (55%) in r²SCAN+rVV10, 0.35 (39%) in optB88-vdW and 0.16 (18%) in RPBE. On average rev-vdW-DF2 put the 7 from the gas 0.56 eV (77%) too low, the 5 splittings on the surface 0.29 eV (31%) too low and the 3 recombinations 0.28 eV (22%) too high. In rev-vdW-DF2, 29 differences between them of over 0.2 eV (0.87 on average) were 58% off, and 86% had the right sign. So rev-vdW-DF2 missed our pass mark (0.2 eV and 25%, with differences under 50% off and 85% right in sign). RPBE met it. Trends between faces are barely tested. No measured case had a halogen, a precursor or a large ligand, or was on Mo or a silicide.", "In all 26 whole reactions that were checked against tabulated enthalpies (of metal halides, carbonyls and RuO₄), all four methods put the way from the gaseous precursor to the film too far uphill, by a mean 1.6 to 1.9 eV a molecule (47% to 57% of the mean size). Their spread doesn't show this error, and how it's shared among the steps is unknown.", "That check is of clean faces. Among spectators only two values were checked, water's binding among O on Ru and CO's barrier to burning among O on Rh (with 0.44 of a layer, against the measured 0.5), and the mean absolute error was 0.18 eV (20% of the mean size) in rev-vdW-DF2, 0.33 (37%) in r²SCAN+rVV10, 0.18 (21%) in optB88-vdW and 0.27 (30%) in RPBE. These are too few for a pass.", "A lower arrangement may exist. A fragment that is no step's reactant has seldom had such a start.", "Of 161 random states and tops on covered faces, a search twice as long from another seed found one lower by over 0.1 eV for 29 (18%), by 1.12 eV at most, and only a higher one for 25. It found one for 1 of the 2 that had none.", "In 14 random cases with no spin in the narrower cells, VASP's r²SCAN+rVV10 gave the saddles' heights over their two ends within 0.008 eV of this program's on average (1.0% of their mean size), and 0.04 eV at worst."], "outcome": "The top is a saddle that was converged on DFT's forces, with a negative curvature along its mode. DFT relaxations from its two sides gave the structures before and after it. Those could stop at 0.05 eV/Å, so either may be a shelf and no true minimum.", "top_above_the_reactants_eV": {"covered": {"rev-vdW-DF2": 1.9, "r²SCAN+rVV10": 1.92, "optB88-vdW": 1.99, "RPBE": 2.19, "range": "0.29 eV, 15% of their mean size (0.09 eV without RPBE)"}, "clean": {"rev-vdW-DF2": 1.45, "r²SCAN+rVV10": 1.47, "optB88-vdW": 1.51, "RPBE": 1.59}}, "top_above_the_free_molecule_eV": {"covered": {"rev-vdW-DF2": -2.28, "r²SCAN+rVV10": -2.56, "optB88-vdW": -2.34, "RPBE": -0.15, "range": "2.41 eV, 132% of their mean size (0.28 eV without RPBE)", "signs": "agree"}, "clean": {"rev-vdW-DF2": -2.87, "r²SCAN+rVV10": -3.21, "optB88-vdW": -2.92, "RPBE": -1.28}}, "rise_of_the_top_from_the_clean_face_eV": {"rev-vdW-DF2": 0.59, "r²SCAN+rVV10": 0.65, "optB88-vdW": 0.58, "RPBE": 1.13, "range": "0.55 eV, 75% of their mean size (0.07 eV without RPBE)", "signs": "agree"}, "rates": {"about": "By transition-state theory, at kT/h over the highest in free energy of the top and the two sides, with no tunnelling, diffusion or count of equivalent paths. Where two fragments meet, a constant is per site, and is to be multiplied by both coverages. The adsorbate's atoms vibrate harmonically on a rigid slab, with imaginary modes and those under 50 cm⁻¹ raised to that, which understates the entropy of what is loosely bound. They leave out the layer's own vibrations and the entropy of its arrangements. The products apart have no energy here, so no rise to them is counted.", "°C": [200, 300, 400], "forward": {"rev-vdW-DF2_zero_point_change_to_the_top_eV": -0.17, "rev-vdW-DF2_prefactor_over_the_top_at_300_°C_per_s": "1.6e+12", "log10_rate_constant_per_s": {"rev-vdW-DF2": [-6.2, -2.9, -0.7], "r²SCAN+rVV10": [-6.4, -3.2, -0.8], "optB88-vdW": [-7.2, -3.8, -1.4], "RPBE": [-9.4, -5.6, -2.9], "range": [3.2, 2.7, 2.2], "range_without_RPBE": [1.0, 0.9, 0.7]}}, "from_the_gas": {"about": "Of an ideal gas that is trapped at every collision, and then either leaves or takes this step, on 15 sites a nm². It assumes a free way to where the path begins, which may be a ready hole in the layer, so the real chance may be orders of magnitude lower.", "collisions_per_site_and_s_at_10_Pa": [5600.0, 5100.0, 4700.0], "log10_chance_per_collision_if_the_way_in_is_free": {"rev-vdW-DF2": [0.0, 0.0, 0.0], "r²SCAN+rVV10": [0.0, 0.0, 0.0], "optB88-vdW": [0.0, 0.0, 0.0], "RPBE": [-5.9, -6.2, -6.4], "range": [5.9, 6.2, 6.4], "range_without_RPBE": [0.0, 0.0, 0.0]}}}, "in_rev-vdW-DF2": {"apart": {"Cu(iPr-amd)*": "Cu to 4 Al and 1 Cu; N to 1 Al; Cu to a spectator's H (×2)", "H*": "H to 1 Al and 1 Cu"}, "along_the_path": {"before": {"eV_against_the_top_on_the_structures_mesh": -1.87, "parting_C14–H16_Å": 1.1, "bonded": "Cu to 4 Al and 1 Cu; N to 1 Al; Cu to a spectator's H (×2)"}, "top": {"eV_against_the_top_on_the_structures_mesh": 0.0, "parting_C14–H16_Å": 1.6, "bonded": "Cu to 4 Al and 1 Cu; C to 1 Al; H to 1 Al and 1 Cu; N to 1 Al; Cu to a spectator's H (×2)"}, "after": {"eV_against_the_top_on_the_structures_mesh": -0.72, "parting_C14–H16_Å": 3.1, "bonded": "Cu to 4 Al and 1 Cu; C to 1 Al; H to 2 Al and 1 Cu; N to 1 Al; Cu to a spectator's H (×2)"}}, "at_the_top": {"bonds_to_the_slab_Å": {"Cu1–Al(s)": [2.46, 2.55, 2.63, 2.84], "Cu1–Cu(s)": [2.57], "C14–Al(s)": [2.23], "H16–Al(s)": [1.76], "H16–Cu(s)": [1.84], "N18–Al(s)": [1.85]}, "own_bonds_Å": {"C2–C6": 1.51, "Cu1–N7": 1.99, "C6–N7": 1.32, "N7–C8": 1.47, "C8–C10": 1.54, "C8–C14": 1.53, "C6–N18": 1.35, "N18–C19": 1.49, "C19–C21": 1.53, "C19–C25": 1.53}, "bader_charge_e": -1.19, "bader_charges_e": {"Cu1": 0.02, "C2": 0.02, "C6": 1.02, "N7": -1.14, "C8": 0.35, "C10": 0.02, "C14": -0.44, "N18": -1.4, "C19": 0.33, "C21": 0.02, "C25": 0.03}, "work_function_eV": {"the_layer_alone": 5.38, "with_it": 4.47}, "wavenumbers_cm-1": "1060i 45 57 81 87 106 132 141 148 158 168 178 190 219 220 235 241 258 284 331 352 404 419 441 457 516 545 576 628 693 764 814 845 887 905 929 936 972 1001 1013 1037 1061 1087 1113 1124 1143 1167 1197 1275 1304 1318 1332 1350 1352 1362 1372 1373 1414 1425 1428 1431 1436 1441 1443 1449 1455 1460 1504 2921 2924 2940 2943 2946 2950 2981 3001 3009 3013 3017 3020 3021 3027 3037 3096", "to_the_nearest_spectators_Å": ["Cu1–H(l) 1.69", "Cu1–H(l) 1.79", "H17–H(l) 1.98"], "structure_Å": "Cu1 0.00 0.00 0.53; C2 2.31 -1.80 3.77; H3 1.59 -2.57 4.06; H4 2.47 -1.15 4.63; H5 3.26 -2.29 3.54; C6 1.88 -1.00 2.56; N7 0.75 -1.22 1.92; C8 -0.09 -2.37 2.29; H9 0.56 -3.24 2.51; C10 -0.96 -2.04 3.51; H11 -1.60 -1.17 3.28; H12 -1.61 -2.89 3.77; H13 -0.35 -1.78 4.39; C14 -1.04 -2.78 1.16; H15 -1.41 -3.78 1.44; H16 -1.15 -3.50 -0.26; H17 -1.92 -2.12 1.17; N18 2.73 -0.08 2.06; C19 3.69 0.72 2.88; H20 4.10 1.45 2.17; C21 4.90 -0.05 3.43; H22 5.31 -0.73 2.67; H23 4.67 -0.63 4.34; H24 5.68 0.67 3.70; C25 2.95 1.55 3.94; H26 2.51 0.93 4.73; H27 2.16 2.14 3.47; H28 3.66 2.24 4.42; Cu(s) -0.21 -0.11 -2.02; Al(s) 2.82 0.05 0.22; Al(s) -0.08 -2.19 -0.77; Al(s) 0.11 2.08 -0.78; Al(s) -2.31 0.19 -0.71; Cu(s) -1.51 -4.12 -1.95; H(l) 0.47 1.59 0.82; H(l) -1.73 0.28 0.88; H(l) -2.90 -1.43 -0.41"}}, "doubts": ["The barrier to getting through the layer from the gas has no estimate here, and may be what limits this step.", "Some of these results are doubtful; see the notes after them."], "notes_on_the_results": {"doubts": ["Cu(iPr-amd)*, with the layer, moves an atom of the slab by about 1.49 Å, so it doesn't simply lie on the face as that was cut.", "H*, with the layer, moves an atom of the slab by about 1.59 Å, so it doesn't simply lie on the face as that was cut.", "The top, with the layer, moves an atom of the slab by about 1.49 Å, so it doesn't simply lie on the face as that was cut."]}, "run_times": ["a search for a fragment's layers with the learned potential PET-MAD (153 atoms): 3,264 s on 16 vCPUs (AMD EPYC).", "anneals by molecular dynamics, and relaxations with a learned potential, and not DFT (140 atoms): 100 s on one shared H100.", "relaxations with a learned potential, and not DFT (140 atoms): 2 s on one shared H100.", "rev-vdW-DF2 relaxation of a slab in our DFT code, 5 runs (140 atoms): 81 to 135 s each on 16 vCPUs (AMD EPYC, Intel Xeon).", "rev-vdW-DF2 single point on a slab in our DFT code, with a search for lower electronic states, 4 runs (140 to 168 atoms): 32 to 547 s each on 16 vCPUs (AMD EPYC, Intel Xeon).", "a search for a fragment's poses with the learned potential PET-MAD (138 atoms): 2,123 s on 16 vCPUs (Intel Xeon).", "a search for a step's saddles with the learned potential PET-MAD, 3 runs (138 to 168 atoms): 1,453 to 4,748 s each on 16 vCPUs (AMD EPYC, Intel Xeon).", "a search for a fragment's poses among spectators with the learned potential PET-MAD (168 atoms): 3,041 s on 16 vCPUs (AMD EPYC).", "rev-vdW-DF2 search for a saddle and its ends in our DFT code, with the learned potential PET-MAD choosing the steps, 3 runs (168 atoms): 1,551 to 1,977 s each on 16 vCPUs (Intel Xeon).", "r²SCAN+rVV10 single point on a slab in our DFT code, with a search for lower electronic states, 2 runs (140 to 168 atoms): 163 to 938 s each on 16 vCPUs (AMD EPYC, Intel Xeon).", "optB88-vdW single point on a slab in our DFT code, with a search for lower electronic states, 2 runs (140 to 168 atoms): 76 to 181 s each on 16 vCPUs (AMD EPYC, Intel Xeon).", "RPBE single point on a slab in our DFT code, with a search for lower electronic states, 2 runs (140 to 168 atoms): 48 to 58 s each on 16 vCPUs (AMD EPYC).", "rev-vdW-DF2 force constants of an adsorbate by finite differences in our DFT code, 5 runs (168 atoms): 667 to 1,620 s each on 16 vCPUs (AMD EPYC, Intel Xeon)."]}